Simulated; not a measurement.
{"formula": "Tl3CmS3", "space_group": "P2_1/m", "property": "band gap", "method": {"name": "HSE06, without phonons or spin–orbit coupling, but for the values that name the coupling", "program": "dft", "known_error": "We have no test on such magnets, and in our tests on four magnetic dioxides of actinides HSE06 missed the measured gap by 0.3 eV on average."}, "notes": ["Whether the gap is direct is judged in the zone of the magnetic cell, which is twice as large as the crystal's primitive cell and folds its bands.", "That is with the moments along c, and is only an estimate, since a magnet's band edges may be other states in the two methods.", "The remaining notes are on the crystal's structure and ground state.", "Nearly all the compounds of Cm from which the hull is built are copies of like elements' compounds, so a missing competing phase is likelier than usual.", "A non-collinear magnetic order, of which none was calculated, may be lower.", "r²SCAN+rVV10 can choose the wrong magnetic order, or give one to a crystal that really has none."], "caution": "The crystal's structure or ground state is in some doubt; see the notes after the results.", "values": {"band_gap_eV": 1.59, "gap_type": "indirect", "least_direct_gap_eV": 1.88, "band_gap_with_spin_orbit_eV": 1.42}, "structure": {"cell": {"a": 8.581, "b": 4.082, "c": 11.753, "beta": 96.96}, "sites": [["Tl", "2e", 0.1058, 0.25, 0.3524], ["Tl", "2e", 0.1785, 0.25, 0.8552], ["Tl", "2e", 0.665, 0.25, 0.8834], ["Cm", "2e", 0.6124, 0.25, 0.3825], ["S", "2e", 0.1665, 0.25, 0.6033], ["S", "2e", 0.5794, 0.25, 0.146], ["S", "2e", 0.6119, 0.25, 0.6202]], "relaxed_in": "r²SCAN+rVV10", "starting_structure": "a guess, made by putting other elements into another crystal's structure, with its cell estimated from like compounds, by learned potentials and a fit to DFT's volumes"}, "ground_state": {"method": "r²SCAN+rVV10", "program": "dft", "energy_above_hull_meV_per_atom": 0, "band_gap_eV": 1.24, "band_gap_with_spin_orbit_eV": 1.07, "magnetic_order": "antiferromagnetic"}, "notes_on_the_results": {"notes": ["The gap with spin–orbit coupling is HSE06's, less the 0.17 eV that the coupling takes from the gap in r²SCAN+rVV10 on this structure.", "The remaining notes are on the crystal's structure and ground state.", "The ground state's band edges weren't searched for again with spin–orbit coupling, so its gap with that may be too wide."]}, "run_times": {"this_property": ["HSE06 single point with band energies (28 atoms, 12 k-points, bands at 10 k-points, spin-polarised): 22 min on 32 vCPUs (Intel Xeon).", "PBEsol+U single point (28 atoms, 4 k-points, spin-polarised): 72 s on 4 vCPUs (Intel Xeon).", "HSE06 single point (28 atoms, 12 k-points, spin-polarised): 8.9 min on 32 vCPUs (Intel Xeon).", "Together these used 17 vCPU-hours."]}}